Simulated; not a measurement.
{"subject": "diamond with Te on 1.56% of the C sites (2.8×10²¹ cm⁻³)", "series": ["Dopants on 1.56% of the C sites of diamond (2.8×10²¹ cm⁻³)", "Te in diamond"], "host": {"name": "diamond", "space_group": "Fd-3m", "conventional_vectors_ang": {"a": [3.56, 0.0, 0.0], "b": [0.0, 3.56, 0.0], "c": [0.0, 0.0, 3.56]}, "about": "Its lattice was relaxed beforehand in our DFT code, with r²SCAN.", "conduction_edge_at": "0.73 of the way from Γ to X", "valence_edge_at": "Γ"}, "cell": {"about": "One neutral dopant in a periodic cell with the undoped lattice, so the dopants form an ordered array, all of them substitutional, with no pairs, clusters or compensating defects. It doesn't show whether so much can be dissolved, or how much of it would be active in a real sample. In particular, one neutral dopant can't form a negative DX centre by taking another's electron.", "formula": "C63Te", "nearest_dopants_apart_ang": 7.1, "vectors_ang": [[7.119, 0.0, 0.0], [0.0, 7.119, 0.0], [0.0, 0.0, 7.119]]}, "structure": {"method": "r²SCAN in VASP 6.6.1 (our patched build), on a k-mesh of 4×4×4, shifted off Γ, with our own optimiser. PBEsol first relaxed 6 starts with no symmetry in a cell of 64 atoms: the dopant on its site, with its neighbours moved out or in, with a bond broken in either of two ways, and shaken. r²SCAN then relaxed the lowest few there, each with the symmetry that it nearly had, and the best once more with no symmetry and a bond stretched. A form with less symmetry is taken only if it's lower by about 0.03 eV. In r²SCAN, a dopant whose valence differs from the replaced atom's began with a moment, and unless one is given lost it, or was lower without it. A hybrid's own relaxation, which wasn't run, might trap a carrier that this leaves free.", "known_error": "The search can miss a lower form for a dopant with two or more spare electrons. ", "site": "C site, beside 4 C", "point_group": "3m", "keeps_the_site's_symmetry": false, "dopant's_move_ang": 0.24, "bonds_ang": ["C 1.904", "C 1.904", "C 1.904", "C 1.954"], "the_replaced_atom's_bonds_ang": ["C 1.541", "C 1.541", "C 1.541", "C 1.541"], "atoms_near_the_dopant_ang": ["Te 0.000 0.000 0.000", "C -0.958 -0.958 -1.338", "C -0.958 1.338 0.958", "C 1.338 -0.958 0.958", "C 1.128 1.128 -1.128", "C 0.194 -1.694 1.694", "C -1.694 0.194 1.694", "C -1.694 -1.694 -0.194", "C 0.111 2.006 1.699", "C 0.111 -1.699 -2.006", "C 2.006 0.111 1.699", "C 2.006 -1.699 -0.111", "C -1.699 0.111 -2.006", "C -1.699 2.006 -0.111", "C -2.523 -0.740 0.740", "C -0.740 -2.523 0.740", "C -0.740 -0.740 2.523", "C 0.136 1.939 -1.939", "C 1.938 0.136 -1.939", "C 1.938 1.939 -0.136", "C -2.538 1.027 -1.027", "C 1.027 -2.538 -1.027", "C 1.027 1.027 2.538", "C 2.825 -0.759 -1.025", "C 2.825 1.025 0.759", "C -0.759 2.825 -1.025", "C -0.759 1.025 -2.825", "C 1.025 2.825 0.759", "C 1.025 -0.759 -2.825", "C 0.141 0.141 3.415", "C 0.141 -3.415 -0.141", "C -3.415 0.141 -0.141"], "other_forms": [{"energy_over_it_eV": 0.19, "site": "C site, beside 4 C", "point_group": "3m", "keeps_the_site's_symmetry": false, "dopant's_move_ang": 0.13, "bonds_ang": ["C 1.902", "C 1.902", "C 1.902", "C 2.020"]}, {"energy_over_it_eV": 0.28, "site": "C site, beside 4 C", "point_group": "-43m", "keeps_the_site's_symmetry": true, "dopant's_move_ang": 0.0, "bonds_ang": ["C 1.912", "C 1.912", "C 1.912", "C 1.912"], "moment_bohr_magnetons": 0.94}, {"energy_over_it_eV": 0.28, "site": "C site, beside 4 C", "point_group": "-43m", "keeps_the_site's_symmetry": true, "dopant's_move_ang": 0.0, "bonds_ang": ["C 1.896", "C 1.896", "C 1.896", "C 1.896"]}], "notes": ["Another site or form lies close, and the other methods might prefer it."]}, "lattice_strain": {"method": "r²SCAN in VASP 6.6.1 (our patched build): the doped cell's stress, less the undoped cell's and corrected for the plane waves' cutoff and the forces left on its atoms, over the host's stiffness. This is the strain that would free the cell, to first order, averaged over the dopant's orientations. It includes the free carriers' own effect. The bands below are at the undoped lattice, and the gap's further change is the undoped host's under this strain, in r²SCAN.", "known_error": "Against measured lattices, for 17 dopants in Si, Ge, diamond, GaAs, GaSb and two oxides, the median error in the strain over the dopants' density was 0.25 Å³, or 9%, with every sign right, which passed our check. In those oxides, Nb's in SrTiO₃ was 1% too large, and Sn's in In₂O₃ 37% too small. It has no layered host.", "mean_linear_strain_percent": 1.795, "linear_strain_over_the_dopants'_density_ang3": 6.48, "gap's_further_change_eV": -0.124}, "bands": {"method": "Each method is a self-consistent run in VASP 6.6.1 (our patched build) on the structure above, with a Gaussian smearing of 0.08 eV and no spin–orbit coupling. Our own script unfolds its orbitals by projecting them on the host's Bloch states. A doped cell's band edge is where most of the weight of the host's edge state has gone, so the dopant's own states may lie in the gap beyond it. Where the dopant splits degenerate states, an edge or valley is the mean of those that fold onto one k-point of the cell. Changes are from the same cell with no dopant, and an edge's own shift is against the mean potential at the cores of the host's atoms beyond the dopant's neighbours. A share on an atom is that of the weight within all the atoms' spheres. Carriers count as free where over half of their orbital (or 35%, if that gives a whole number of them) lies on the host's few states nearest the edge, or nearly all on its nearest dozen, and the edge itself holds some. Two filled orbitals that share one such state evenly count as one. The plane waves reach 430 eV, with the PAW files C_GW and Te_GW. Levels are from the doped cell's valence edge, and their ranges are over the k-points that were run. The dopant's own are the states with over a quarter of their weight on it, within the energies that were looked at. For these levels, an edge that isn't well defined is taken as the undoped cell's, aligned by the potential at the cores, or, in a cell with no free carriers or partly filled band, as its lowest empty level, if that is higher.", "known_error": "Which of a dopant's carriers are bound, and its own levels, weren't checked against measurements, and one dopant in a cell can't be a mixture of charge states. Mo on 6.25% of In₂O₃'s In sites has no free electrons here in HSE06, though measured Mo-doped films have 2 to 5×10²⁰ cm⁻³. In our tests on F in ZnO and Al in Si, a cutoff of 620 eV with finer grids moved the meta-GGAs' change of gap, Fermi level and mass by at most 1%. For Al in 54 atoms of Si, a finer k-mesh moved HSE06's by 3%, 1% and under 1%. The array's shape matters. For 147 dopants in two shapes of cell, scaled to one concentration, r²SCAN's change of gap differed by a median of 0.012 eV (28% of it), and for one in ten by over 0.04 eV, or more than its own size.", "HSE06, a screened hybrid": {"k_mesh": "3×3×3, through Γ", "spin": "It was run without spin.", "outcome": "It gives no free carriers.", "undoped_gap_eV": 5.295, "conduction_edge": {"note": "It isn't well defined, since the dopant spreads its weight over levels that lie well apart.", "split_between": [{"shift_eV": -1.271, "weight_percent": 23}, {"shift_eV": -0.181, "weight_percent": 46}, {"shift_eV": 0.045, "weight_percent": 22}]}, "valence_edge": {"shift_eV": 0.103, "weight_kept_percent": 89, "on_the_dopant_percent": 6.4, "split_between": [{"shift_eV": 0.083, "weight_percent": 59}, {"shift_eV": 0.144, "weight_percent": 30}]}, "gap_between_the_cell's_filled_and_empty_bands_at_the_k_points_run_eV": 0.763, "impurity_bands_in_the_gap": [{"mean_eV": 4.06, "range_eV": [3.56, 4.25], "filled_percent": 100, "on_the_dopant_percent": 37, "on_its_neighbours_percent": 33, "can_hold_electrons": 2}], "dopant's_own_levels": [{"shell": "p", "lies": "in the gap", "mean_eV": 4.09, "range_eV": [3.87, 4.25], "filled_percent": 100, "on_the_dopant_percent": 37}, {"shell": "d", "lies": "in the conduction band", "mean_eV": 5.77, "range_eV": [5.61, 5.96], "filled_percent": 0, "on_the_dopant_percent": 30}], "energies_looked_at_eV": [0.0, 8.3]}, "r²SCAN, a meta-GGA": {"k_mesh": "6×6×6, shifted off Γ", "spin": "It was run without spin.", "outcome": "It gives no free carriers.", "undoped_gap_eV": 4.331, "conduction_edge": {"note": "It isn't well defined, since the dopant spreads its weight over levels that lie well apart.", "split_between": [{"shift_eV": -0.846, "weight_percent": 32}, {"shift_eV": -0.163, "weight_percent": 47}, {"shift_eV": 0.203, "weight_percent": 14}]}, "valence_edge": {"shift_eV": 0.088, "weight_kept_percent": 90, "on_the_dopant_percent": 5.9, "split_between": [{"shift_eV": 0.071, "weight_percent": 60}, {"shift_eV": 0.122, "weight_percent": 30}]}, "gap_between_the_cell's_filled_and_empty_bands_at_the_k_points_run_eV": 0.21, "impurity_bands_in_the_gap": [{"mean_eV": 3.64, "range_eV": [3.16, 3.87], "filled_percent": 100, "on_the_dopant_percent": 35, "on_its_neighbours_percent": 32, "can_hold_electrons": 2}], "dopant's_own_levels": [{"shell": "p", "lies": "in the gap", "mean_eV": 3.65, "range_eV": [3.19, 3.87], "filled_percent": 100, "on_the_dopant_percent": 35}], "energies_looked_at_eV": [0.0, 7.3]}, "TASK, a meta-GGA made for band gaps": {"k_mesh": "6×6×6, shifted off Γ", "spin": "It was run without spin.", "outcome": "It gives no free carriers.", "undoped_gap_eV": 4.302, "conduction_edge": {"note": "It isn't well defined, since the dopant spreads its weight over levels that lie well apart.", "split_between": [{"shift_eV": -0.881, "weight_percent": 31}, {"shift_eV": -0.158, "weight_percent": 47}, {"shift_eV": 0.25, "weight_percent": 14}]}, "valence_edge": {"shift_eV": 0.091, "weight_kept_percent": 91, "on_the_dopant_percent": 5.4, "split_between": [{"shift_eV": 0.073, "weight_percent": 60}, {"shift_eV": 0.126, "weight_percent": 30}]}, "gap_between_the_cell's_filled_and_empty_bands_at_the_k_points_run_eV": 0.228, "impurity_bands_in_the_gap": [{"mean_eV": 3.58, "range_eV": [3.06, 3.82], "filled_percent": 100, "on_the_dopant_percent": 35, "on_its_neighbours_percent": 32, "can_hold_electrons": 2}], "dopant's_own_levels": [{"shell": "p", "lies": "in the gap", "mean_eV": 3.59, "range_eV": [3.08, 3.82], "filled_percent": 100, "on_the_dopant_percent": 35}], "energies_looked_at_eV": [0.0, 7.4]}, "LAK, a meta-GGA made for gaps and bonding": {"k_mesh": "6×6×6, shifted off Γ", "spin": "It was run without spin.", "outcome": "It gives no free carriers.", "undoped_gap_eV": 4.748, "conduction_edge": {"note": "It isn't well defined, since the dopant spreads its weight over levels that lie well apart.", "split_between": [{"shift_eV": -0.939, "weight_percent": 29}, {"shift_eV": -0.161, "weight_percent": 47}, {"shift_eV": 0.147, "weight_percent": 16}]}, "valence_edge": {"shift_eV": 0.12, "weight_kept_percent": 89, "on_the_dopant_percent": 6.2, "split_between": [{"shift_eV": 0.106, "weight_percent": 59}, {"shift_eV": 0.148, "weight_percent": 30}]}, "gap_between_the_cell's_filled_and_empty_bands_at_the_k_points_run_eV": 0.358, "impurity_bands_in_the_gap": [{"mean_eV": 3.89, "range_eV": [3.42, 4.11], "filled_percent": 100, "on_the_dopant_percent": 36, "on_its_neighbours_percent": 32, "can_hold_electrons": 2}], "dopant's_own_levels": [{"shell": "p", "lies": "in the gap", "mean_eV": 3.9, "range_eV": [3.45, 4.11], "filled_percent": 100, "on_the_dopant_percent": 37}, {"shell": "p", "lies": "in the conduction band", "mean_eV": 5.48, "range_eV": [4.96, 5.79], "filled_percent": 0, "on_the_dopant_percent": 32}], "energies_looked_at_eV": [0.0, 7.7]}, "agreement": "The methods agree on the number of free carriers."}, "run_times": ["PBEsol relaxation of a doped cell in VASP, 6 runs (64 atoms): 110 to 358 s each on 8 vCPUs (AMD EPYC).", "r²SCAN relaxation of a doped cell in VASP, 2 runs (64 atoms): 542 to 1,093 s each on 16 vCPUs (AMD EPYC).", "r²SCAN relaxation of a doped cell in VASP, 2 runs (64 atoms): 347 to 378 s each on 8 vCPUs (AMD EPYC).", "r²SCAN relaxation of a doped cell in VASP (64 atoms): 795 s on 32 vCPUs (AMD EPYC).", "r²SCAN bands of the doped cell in VASP (64 atoms): 322 s on 16 vCPUs (AMD EPYC).", "r²SCAN stress of the doped cell in VASP (64 atoms): 378 s on 16 vCPUs (AMD EPYC).", "r²SCAN stress of the undoped cell in VASP (64 atoms): 388 s on 8 vCPUs (AMD EPYC).", "r²SCAN bands of the undoped cell in VASP (64 atoms): 295 s on 16 vCPUs (AMD EPYC).", "TASK bands of the doped cell in VASP (64 atoms): 285 s on 16 vCPUs (AMD EPYC).", "TASK bands of the undoped cell in VASP (64 atoms): 171 s on 16 vCPUs (Intel Xeon).", "LAK bands of the doped cell in VASP (64 atoms): 334 s on 16 vCPUs (AMD EPYC).", "LAK bands of the undoped cell in VASP (64 atoms): 175 s on 16 vCPUs (Intel Xeon).", "HSE06 bands of the doped cell in VASP (64 atoms): 2,119 s on 32 vCPUs (Intel Xeon).", "HSE06 bands of the undoped cell in VASP (64 atoms): 1,536 s on 32 vCPUs (AMD EPYC)."]}